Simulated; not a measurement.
{"formula": "Rh5Cu2SiB2", "space_group": "P4/mbm", "property": "plasma frequency and Fermi velocity", "method": {"name": "r²SCAN", "program": "The DFT code and BoltzTraP2 26.3.1", "known_error": "In our tests on 28 metals, its plasma frequencies missed the measured ones by 13% in the median and were mostly too high, most of all in the magnets Fe and FeSn, at 1.7 and 2.6 times the measured."}, "notes": ["BoltzTraP2 interpolated the bands from 597 irreducible k-points. The sums over the Fermi surface are at 300 K, without spin–orbit coupling. The plasma frequency is Drude's, unscreened. All electrons are taken to have one mean free path λ, which isn't calculated. Correlations that make electrons heavier are left out."], "values": {"plasma_frequency_eV": 3.98, "rms_fermi_velocity_1e5_m_per_s": 4.29, "resistivity_times_mean_free_path_1e-16_ohm_m2": 14.3, "lowest_plasma_frequency_eV": 2.63, "highest_plasma_frequency_eV": 5.81, "resistivity_times_mean_free_path_along_best_axis_1e-16_ohm_m2": 7.04, "resistivity_times_mean_free_path_along_worst_axis_1e-16_ohm_m2": 29.8}, "structure": {"cell": {"a": 9.179, "c": 2.812}, "sites": [["Rh", "2c", 0, 0.5, 0.5], ["Rh", "8j", 0.0708, 0.2078, 0.5], ["Cu", "4g", 0.1762, 0.6762, 0], ["Si", "2a", 0, 0, 0], ["B", "4g", 0.3721, 0.8721, 0]], "relaxed_in": "r²SCAN", "starting_structure": "a calculated one from the Alexandria database"}, "ground_state": {"method": "r²SCAN", "program": "dft", "energy_above_hull_meV_per_atom": 28, "magnetic_order": "none"}, "notes_on_the_results": {"notes": ["The plasma frequency is 2.63 eV in the ab plane and 5.81 along c, with a root mean square of 3.98. On their own k-mesh, these sums have 0.39 states per eV and atom at the Fermi level.", "The resistivity times λ is 29.8 × 10⁻¹⁶ Ω m² in the ab plane and 7.04 along c, with a harmonic mean of 14.3."]}, "run_times": {"this_property": ["r²SCAN single point with band energies, 7 runs (20 atoms, 180 k-points): from 8 s (bands at 50 k-points) to 51 s (bands at 320 k-points) on 16 vCPUs, summing to 4.0 min.", "BoltzTraP2, band interpolation and Boltzmann transport, 4 runs (20 atoms, 15 bands): from 4 s (50 irreducible k-points) to 10 s (597 irreducible k-points) on 4 vCPUs (AMD EPYC), summing to 27 s.", "Together these used 65 vCPU-minutes."]}}